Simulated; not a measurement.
{"material": "amorphous In₁₉Sb₁₉Ge₁₃Se₄₉", "family": "selector and phase-change alloys", "design": {"base": "Se", "second": "Sb", "second_percent": 19, "third": "In", "third_percent": 19, "fourth": "Ge", "fourth_percent": 13}, "nominal_atomic_percent": {"Ge": 13.0, "In": 19.0, "Sb": 19.0, "Se": 49.0}, "method": "One cell of this glass, which learned potentials quenched from the melt and DFT then relaxed. One cell's values scatter about the glass's. The melts were cooled under a load, which was chosen to bring six trial glasses near their measured densities. So fast a quench leaves more disorder than a real glass has, and the composition may really crystallise or unmix. VASP then calculated the cells in r²SCAN+rVV10 at one k-point, without spin. A cell counts as relaxed if no force is over 0.15 eV/Å. A learned potential proposes how the ions follow a strain or a field, and directions in which it slides are pinned. That can leave one cell's modulus a fifth too high. The moduli are Voigt's averages, an upper bound. Neighbours are counted within 0.4 Å of the sum of their covalent radii but not across four-membered rings, and their means are over the atoms. The mean bond length averages each kind of bond's median. The formation energy is from the elements' crystals and molecules, whose runs had their own cutoff and k-meshes, with no correction. The electrons' responses are plain r²SCAN's. The spectrum is of independent electrons on a finer mesh, with the empty bands raised by HSE06's shift. Tauc's line is fitted where α is 100,000 to 400,000 per cm. The index is at 1550 nm, from that spectrum alone. The index leaves out the defects' absorption, below the Tauc gap or under 0.25 eV in r²SCAN. A nearly gapless cell's index can be a fifth from the others'.", "check_against_measurements": {"summary": "Against measurements on chalcogenide films and glasses, this method's mean error, and its root-mean-square error in a change, were: density 3% low and 4% (32 cases, and 1 with no value); Young's modulus 14% low and 20% (32 cases); index 7% high and 11% (18 cases); dielectric constant κ 4% high and 24% (8 cases, and 2 with no value); Tauc gap 22% low and 29% (27 cases). Over amorphous materials of all sorts, they were 1% high and 2% for 50 bond lengths, and 1% high and 13% for 53 coordination numbers. Between like materials the Tauc gap did no better than predicting no change. There were too few cases to judge dielectric constant κ. No formation energy or thermal conductivity was compared.", "properties": {"density": {"bar": "met", "least_change_taken_as_resolved": "10%"}, "Young's modulus": {"bar": "missed, with an error in a change of 20%, against a bar of 13% and 44% for predicting no change", "least_change_taken_as_resolved": "22%"}, "refractive index": {"bar": "missed, with an error in a change of 11%, against a bar of 3.5% and 22% for predicting no change", "least_change_taken_as_resolved": "13%"}, "mean bond length": {"bar": "missed, with an error in a change of 2.7% among films, against a bar of 2% and 22% for predicting no change", "least_change_taken_as_resolved": "4%"}, "mean coordination number": {"bar": "missed, with an error in a change of 13% (15% among films), against a bar of 10% and 69% for predicting no change", "least_change_taken_as_resolved": "17%"}}, "failed": {"Tauc gap, between like materials": "an error in a change of 29%, against a bar of 9% and 24% for predicting no change"}}, "atoms_in_the_cell": {"Ge": 13, "In": 19, "Sb": 19, "Se": 49}, "density_g_per_cm3": 5.377, "youngs_modulus_gpa": 29.799, "mean_coordination": 3.32, "mean_bond_length_angstrom": 2.689, "formation_energy_ev_per_atom": -0.284, "bulk_modulus_gpa": 24.168, "shear_modulus_gpa": 11.51, "failures": [], "structure_from_the_learned_potential": {"cubic_cell_side_angstrom": 14.196, "positions_angstrom": {"Ge": [[7.3, 12.318, 1.674], [6.197, 3.198, 9.177], [11.214, 0.327, 11.778], [3.948, 4.784, 2.083], [4.137, 12.161, 5.75], [12.654, 3.121, 6.787], [9.411, 5.755, 10.194], [8.09, 4.925, 2.4], [6.7, 7.726, 10.313], [0.466, 11.051, 5.482], [14.12, 3.356, 10.06], [5.577, 4.341, 11.35], [3.515, 2.32, 2.346]], "In": [[6.942, 11.459, 10.317], [5.196, 8.58, 4.348], [8.18, 2.131, 13.587], [10.683, 12.006, 3.969], [1.872, 3.703, 13.16], [14.088, 9.567, 9.023], [9.858, 2.115, 8.766], [7.92, 12.457, 6.434], [7.615, 10.241, 13.851], [11.398, 9.33, 11.792], [1.875, 4.459, 6.557], [6.095, 0.576, 9.535], [13.94, 6.915, 11.459], [14.015, 4.178, 2.985], [11.094, 12.079, 8.882], [2.988, 6.653, 9.999], [0.291, 0.61, 4.665], [6.028, 4.811, 5.498], [4.089, 0.372, 12.943]], "Sb": [[5.943, 8.444, 1.562], [0.715, 8.269, 2.49], [4.848, 0.129, 3.223], [11.294, 8.867, 1.365], [2.564, 10.352, 1.686], [3.618, 0.216, 8.303], [13.827, 13.035, 0.878], [10.263, 2.357, 3.555], [9.64, 8.004, 5.452], [9.507, 12.709, 13.006], [1.283, 7.478, 5.338], [10.349, 5.402, 3.88], [6.109, 5.716, 0.759], [3.424, 11.53, 8.342], [0.934, 10.994, 13.561], [11.247, 11.769, 1.009], [13.444, 0.93, 13.128], [2.748, 12.403, 11.741], [0.875, 0.184, 10.814]], "Se": [[9.198, 9.558, 3.469], [1.673, 8.728, 10.872], [12.144, 5.949, 2.114], [8.387, 14.114, 8.498], [13.511, 8.945, 6.436], [3.766, 8.584, 0.224], [3.735, 5.611, 12.31], [9.523, 3.826, 0.81], [3.873, 5.814, 4.233], [0.368, 1.793, 7.153], [5.129, 7.093, 8.705], [13.217, 8.486, 13.638], [7.384, 5.934, 11.863], [8.733, 7.921, 9.19], [12.948, 11.304, 10.747], [11.885, 4.063, 8.842], [5.863, 9.494, 11.716], [8.688, 13.695, 4.274], [6.621, 13.602, 11.792], [1.722, 5.307, 1.208], [5.675, 2.727, 13.23], [10.854, 1.721, 6.117], [13.121, 5.0, 5.448], [2.206, 1.514, 0.503], [9.485, 8.387, 13.401], [13.643, 4.466, 12.373], [4.674, 3.609, 7.389], [9.871, 2.355, 11.579], [13.194, 10.058, 3.116], [7.097, 7.246, 5.787], [12.085, 7.73, 9.823], [10.25, 10.971, 6.687], [8.742, 0.123, 0.941], [11.873, 0.312, 9.411], [12.769, 1.822, 2.77], [12.855, 12.869, 5.409], [3.227, 8.998, 6.056], [2.578, 13.077, 3.972], [9.504, 11.046, 10.681], [5.22, 0.105, 6.226], [8.216, 4.258, 8.401], [7.188, 3.173, 3.857], [5.911, 11.193, 4.401], [2.651, 2.167, 11.079], [6.388, 10.902, 7.894], [4.997, 13.039, 0.925], [0.842, 5.515, 9.08], [0.821, 11.894, 7.94], [1.921, 2.677, 4.098]]}}, "structure_relaxed_by_dft": {"cubic_cell_side_angstrom": 14.219, "positions_angstrom": {"Ge": [[7.562, 12.622, 1.871], [6.394, 3.114, 9.048], [11.189, 0.252, 11.702], [4.051, 4.962, 2.082], [3.408, 11.962, 5.563], [12.756, 3.109, 6.728], [9.58, 5.629, 10.08], [8.255, 5.094, 2.385], [6.838, 7.536, 10.296], [0.185, 10.993, 5.197], [14.151, 3.463, 10.078], [5.659, 4.28, 11.229], [3.553, 2.527, 2.358]], "In": [[7.224, 11.158, 10.118], [5.02, 8.639, 4.339], [8.259, 2.103, 13.535], [10.483, 12.131, 4.02], [1.861, 3.808, 13.167], [14.15, 9.877, 9.384], [9.986, 1.947, 8.592], [7.088, 12.538, 6.106], [7.545, 10.332, 13.934], [11.381, 9.497, 11.91], [1.984, 4.404, 6.677], [6.468, 0.456, 9.504], [14.061, 7.029, 11.576], [14.196, 4.268, 2.845], [11.85, 11.923, 8.363], [3.045, 6.702, 10.01], [0.266, 0.667, 4.551], [6.157, 5.03, 5.458], [4.028, 0.649, 12.997]], "Sb": [[5.893, 8.529, 1.551], [0.664, 8.065, 2.987], [4.703, 0.316, 3.333], [11.004, 8.755, 1.427], [2.432, 10.114, 1.989], [3.769, 0.122, 8.748], [13.603, 12.787, 1.071], [10.358, 2.498, 3.271], [9.489, 8.4, 5.226], [9.465, 12.545, 12.688], [1.249, 7.611, 5.85], [10.641, 5.341, 3.936], [6.225, 5.861, 0.752], [3.512, 11.583, 9.567], [0.707, 10.661, 13.819], [10.974, 11.671, 1.158], [13.311, 0.747, 13.358], [2.788, 12.412, 12.341], [0.75, 14.096, 11.147]], "Se": [[8.708, 9.179, 2.894], [1.836, 8.774, 11.044], [12.215, 5.861, 1.976], [8.507, 13.951, 8.079], [13.543, 9.167, 6.778], [3.658, 8.666, 0.222], [3.846, 5.56, 12.258], [9.583, 3.862, 0.728], [3.863, 5.928, 4.277], [0.388, 1.678, 7.105], [5.24, 6.868, 8.707], [13.27, 8.465, 13.83], [7.579, 5.719, 11.796], [8.855, 7.835, 9.151], [13.123, 11.487, 11.359], [11.97, 4.108, 8.764], [6.032, 9.322, 11.666], [8.354, 13.829, 4.092], [6.913, 13.326, 11.73], [1.871, 5.507, 1.114], [5.755, 2.77, 13.186], [10.909, 1.842, 5.971], [13.284, 4.983, 5.365], [2.192, 1.672, 0.577], [9.523, 8.37, 13.445], [13.622, 4.555, 12.417], [4.907, 3.514, 7.236], [9.835, 2.295, 11.431], [13.056, 9.857, 3.41], [7.02, 7.546, 5.871], [12.206, 7.929, 9.979], [9.566, 10.825, 6.207], [9.11, 0.054, 0.639], [12.005, 0.339, 9.43], [12.887, 1.898, 2.634], [12.736, 12.938, 5.42], [3.37, 8.96, 6.412], [2.316, 13.337, 3.519], [9.8, 11.083, 10.3], [4.73, 14.106, 6.332], [8.396, 4.181, 8.257], [7.256, 3.343, 3.82], [5.49, 11.331, 4.195], [2.465, 2.095, 11.151], [6.12, 10.801, 7.855], [5.349, 13.607, 1.008], [0.826, 5.651, 9.144], [1.246, 11.941, 8.364], [1.948, 2.863, 4.103]]}}, "run_times": ["melt and quench on a learned NEP in LAMMPS, and an anneal on PET-MAD-S 1.6, 6 runs (100 atoms): 884 to 1,449 s each on 4 vCPUs (AMD EPYC, Intel Xeon).", "r²SCAN+rVV10 relaxation in VASP, 6 runs (100 atoms): 611 to 1,559 s each on 16 vCPUs (AMD EPYC, Intel Xeon).", "r²SCAN response to a field in VASP, 3 runs (100 atoms): 3,006 to 5,455 s each on 16 vCPUs (AMD EPYC).", "r²SCAN+rVV10 force constants in VASP, 3 runs (100 atoms): 489 to 929 s each on 16 vCPUs (AMD EPYC, Intel Xeon).", "r²SCAN+rVV10 elastic constants in VASP, 6 runs (100 atoms): 692 to 1,238 s each on 16 vCPUs (AMD EPYC, Intel Xeon).", "HSE06 levels in VASP, 4 runs (100 atoms): 244 to 327 s each on 16 vCPUs (AMD EPYC, Intel Xeon).", "r²SCAN optical spectrum in VASP, 4 runs (100 atoms): 475 to 690 s each on 16 vCPUs (AMD EPYC, Intel Xeon).", "r²SCAN response to a field in VASP, with no result: 7,743 s on 16 vCPUs (AMD EPYC)."]}